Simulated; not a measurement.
{"formula": "C", "crystal": "diamond", "space_group": "Fd-3m", "property": "how much a point defect lowers the lattice thermal conductivity", "of": {"defect": "Na on C's site", "site": "8a (0.125, 0.125, 0.125)", "charge": 0, "unpaired_electrons": 3, "guest's_distance_from_that_site_in_r²SCAN_Å": 0.0, "masses_amu": {"Na": 23.0, "C": 12.0}, "1e20_per_cm3_as_percent_of_the_atoms": 0.056}, "series": ["Defects on C's site in diamond, at a charge of 0, as scatterers of heat", "Na on C's site in diamond, at each charge, as a scatterer of heat", "Na on C's site in different crystals, at a charge of 0, as a scatterer of heat"], "method": {"programs": "VASP 6.6.1 for the forces, phono3py 4.13 for three-phonon scattering and the Boltzmann equation, FourPhonon 1.3 for four-phonon scattering, and our own scripts for the sum over the three lowest branches, isotope scattering (by Tamura's formula), relaxations, force constants and T-matrix", "steps": ["The defect's spin and starting structure were taken from a separate search of ours in VASP, among several structures. By that search's energies in r²SCAN, set against HSE06's band edges, this is its stable charge for Fermi levels from 1.6 to 3.4 eV above the valence-band top, in a gap of 5.3 eV.", "It was relaxed in r²SCAN in supercells of 64 and 216 sites, and from r²SCAN's structure in HSE06 and in PBEsol in 64, each at that method's own lattice constants, with its spin held. Since one k-point can distort a defect in the small supercell, r²SCAN relaxed it there with 4 symmetric ones, and the force that one alone then leaves was taken out of the other two methods' relaxations. Its distances and stretching constants are given for the large supercell in r²SCAN, and for the small one in the other two. ", "In each of those, force constants were calculated for the guest and its first neighbours, and for any far-moved or spin-bearing atoms and their neighbours, by moves of ±0.02 Å, with symmetry used for equivalent atoms. HSE06 and PBEsol take the change from the small supercell to the large one from r²SCAN. Further out, to about 7 Å, the change in the force constants comes from the defect's strain and the pure crystal's third-order constants.", "Each phonon's rate of scattering is the T-matrix's, which holds to all orders for one defect in an endless crystal (after Mingo and others, 2010). It's averaged over the defect's orientations, multiplied by the concentration, and added to the phonon's other rates. A rate that is given for a frequency is a weighted mean over the phonons within about 12% of it, each scaled to it as the fourth power (or within about 20% and as the square, for the pure crystal's). So near a sharp resonance it can be far from the rate at that very frequency. Mass and bonds interfere, so their separate parts don't add up to the whole. A resonance here is a frequency at which one scattering channel's phase shift rises through an odd multiple of π/2, where that channel scatters as strongly as it can. It may be sharp or very broad, and is counted only if the shift goes on by at least 0.1π before it falls back. The shifts are found with the crystal's spectrum smoothed over about 0.2% of its highest frequency, so a resonance that needs a sharper feature of that spectrum, such as a flat band's edge, isn't counted. In 200 tests on coarser grids of frequencies and wavevectors, 96% gave the same result within 3%. In the others the lowest resonance moved by up to 60%, or was found on only one grid.", "The pure crystal was relaxed in each method, at 0 K and with no thermal expansion. HSE06's was relaxed in r²SCAN with the hybrid's change in the forces and stress added, as found in a supercell of 64 atoms.", "Its harmonic force constants come from moving each atom by ±0.02 Å, in r²SCAN in a supercell of 216 atoms. HSE06's and PBEsol's are those, plus the method's own difference from r²SCAN in 64 atoms. Each supercell has one k-point, away from Γ, and a cutoff of 420 eV.", "Its third- and fourth-order constants were fitted to the forces in small, randomly shaken supercells, in r²SCAN and in PBEsol. HSE06 has no fit of its own. It takes r²SCAN's, with the third order multiplied by 1.06, the ratio of the two methods' cubic forces in one shaken supercell.", "The conductivity is the lattice's alone, with three-phonon, four-phonon and natural isotope scattering, and is a mean over directions unless one is named. Relaxation times were summed over a mesh of 29,791 wavevectors, except in the three lowest branches, which our own script summed over 6,000 distinct ones that crowd towards Γ. There the three- and four-phonon rates are interpolated, with the three-phonon ones near Γ calculated on meshes two and four times as fine. For longer waves than were calculated, both are taken to fall as the square of the frequency. What the full solution of the Boltzmann equation adds to the relaxation times' result was taken from a mesh of 9,261 wavevectors, and the tunnelling between branches was added."], "known_error": "This method missed our pass mark against measurements at 300 K. For 11 impurities that give few free carriers, r²SCAN's added thermal resistivity is typically off by a factor of 1.6, either way, where the mark was 1.5. The worst three are off by 2.5 to 3, and the conductivity itself typically by 22%. Of 21 pairs of their samples that differ clearly, 15 are in the right order. A twelfth impurity gave no result. The change in the force constants is cut off beyond the nearest atoms, in every method alike. Against r²SCAN's own forces for a frozen sound wave, on ten dopants, that put the bonds' part of the scattering off by about 10% in the middle of the acoustic band, and by a typical factor of 1.5 (2.7 at worst) at the lowest frequencies tested, either way. Against published calculations of 12 defects, r²SCAN's added resistivity is within 40% for nine. For three shallow dopants it's about two to four times smaller than theirs, which we haven't explained."}, "results": {"r²SCAN": {"mean_conductivity_at_300_K_W_per_m_K": {"pure": 2250, "1e17 per cm³": 2230, "1e18 per cm³": 2130, "1e19 per cm³": 1540, "1e20 per cm³": 557, "1e21 per cm³": 124}, "defects_per_cm3_that_lower_it_by": {"a tenth": 2e+18, "half": 2.5e+19}, "with_1e20_defects_per_cm3": {"fall_at_300_K_percent": 75, "added_thermal_resistivity_at_300_K_m_K_per_kW": 1.4, "conductivity_at_300_K_with_part_of_the_scattering_W_per_m_K": {"the change of mass alone": 1200, "the change of the bonds alone": 557}, "other_conductivities_W_per_m_K": {"at 200 K": {"pure": 4770, "with_defects": 696}, "at 400 K": {"pure": 1540, "with_defects": 498}, "at 600 K": {"pure": 964, "with_defects": 423}, "with boundaries that limit free paths to 20 nm, at 300 K": {"pure": 77.9, "with_defects": 62.5}, "with boundaries that limit free paths to 100 nm, at 300 K": {"pure": 314, "with_defects": 173}, "with boundaries that limit free paths to 1000 nm, at 300 K": {"pure": 1220, "with_defects": 363}}, "below_which_half_of_the_heat_is_carried_by_relaxation_times_at_300_K": {"frequency_THz": {"pure": 14}, "free_path_nm": {"pure": 500}}, "mean_scattering_rates_of_phonons_at_300_K_per_ns": {"4 THz": {"by_their_mass_alone": 0.038, "in_the_pure_crystal": 4.3}, "6 THz": {"by_their_mass_alone": 0.21, "in_the_pure_crystal": 8.7}, "8 THz": {"by_their_mass_alone": 0.8, "in_the_pure_crystal": 13}, "12 THz": {"by_their_mass_alone": 7.4}, "16 THz": {"by_their_mass_alone": 49, "in_the_pure_crystal": 21}, "24 THz": {"by_their_mass_alone": 44, "in_the_pure_crystal": 40}}}, "lowest_resonance": {"frequency_THz": 3.2}, "the_guest's_neighbours": [{"to": "4 C", "distance_Å": 1.9, "stretching_constant_eV_per_Å2": 19.1}], "C's_neighbours_in_the_pure_crystal": [{"to": "4 C", "distance_Å": 1.54, "stretching_constant_eV_per_Å2": 13.8}], "principal_stiffnesses_against_moving_that_atom_alone_eV_per_Å2": {"Na": [18.1, 18.1, 18.1], "C in the pure crystal": [46.2, 46.2, 46.2]}}, "HSE06": {"mean_conductivity_at_300_K_W_per_m_K": {"pure": 2510, "1e17 per cm³": 2490, "1e18 per cm³": 2370, "1e19 per cm³": 1700, "1e20 per cm³": 602, "1e21 per cm³": 135}, "defects_per_cm3_that_lower_it_by": {"a tenth": 1.9e+18, "half": 2.4e+19}, "with_1e20_defects_per_cm3": {"fall_at_300_K_percent": 76, "added_thermal_resistivity_at_300_K_m_K_per_kW": 1.3, "conductivity_at_300_K_with_part_of_the_scattering_W_per_m_K": {"the change of mass alone": 1370, "the change of the bonds alone": 602}, "other_conductivities_W_per_m_K": {"at 200 K": {"pure": 5440, "with_defects": 761}, "at 400 K": {"pure": 1700, "with_defects": 539}, "at 600 K": {"pure": 1060, "with_defects": 461}, "with boundaries that limit free paths to 20 nm, at 300 K": {"pure": 79.3, "with_defects": 63.9}, "with boundaries that limit free paths to 100 nm, at 300 K": {"pure": 323, "with_defects": 178}, "with boundaries that limit free paths to 1000 nm, at 300 K": {"pure": 1300, "with_defects": 381}}, "below_which_half_of_the_heat_is_carried_by_relaxation_times_at_300_K": {"frequency_THz": {"pure": 14}, "free_path_nm": {"pure": 580}}, "mean_scattering_rates_of_phonons_at_300_K_per_ns": {"4 THz": {"by_their_mass_alone": 0.036, "in_the_pure_crystal": 3.3}, "6 THz": {"by_their_mass_alone": 0.2}, "8 THz": {"by_their_mass_alone": 0.75, "in_the_pure_crystal": 11}, "12 THz": {"by_their_mass_alone": 6.8}, "16 THz": {"by_their_mass_alone": 46}, "24 THz": {"by_their_mass_alone": 43, "in_the_pure_crystal": 38}}}, "lowest_resonance": {"frequency_THz": 3.5}, "the_guest's_neighbours": [{"to": "4 C", "distance_Å": 1.88, "stretching_constant_eV_per_Å2": 19.6}], "C's_neighbours_in_the_pure_crystal": [{"to": "4 C", "distance_Å": 1.53, "stretching_constant_eV_per_Å2": 15.6}], "principal_stiffnesses_against_moving_that_atom_alone_eV_per_Å2": {"Na": [18.3, 18.3, 18.3], "C in the pure crystal": [48.9, 48.9, 48.9]}}, "PBEsol": {"mean_conductivity_at_300_K_W_per_m_K": {"pure": 2220, "1e17 per cm³": 2200, "1e18 per cm³": 2080, "1e19 per cm³": 1470, "1e20 per cm³": 526, "1e21 per cm³": 134}, "defects_per_cm3_that_lower_it_by": {"a tenth": 1.7e+18, "half": 2.2e+19}, "with_1e20_defects_per_cm3": {"fall_at_300_K_percent": 76, "added_thermal_resistivity_at_300_K_m_K_per_kW": 1.5, "conductivity_at_300_K_with_part_of_the_scattering_W_per_m_K": {"the change of mass alone": 1220, "the change of the bonds alone": 533}, "other_conductivities_W_per_m_K": {"at 200 K": {"pure": 4770, "with_defects": 748}, "at 400 K": {"pure": 1510, "with_defects": 465}, "at 600 K": {"pure": 934, "with_defects": 397}, "with boundaries that limit free paths to 20 nm, at 300 K": {"pure": 79.5, "with_defects": 62.8}, "with boundaries that limit free paths to 100 nm, at 300 K": {"pure": 319, "with_defects": 168}, "with boundaries that limit free paths to 1000 nm, at 300 K": {"pure": 1210, "with_defects": 331}}, "below_which_half_of_the_heat_is_carried_by_relaxation_times_at_300_K": {"frequency_THz": {"pure": 14}, "free_path_nm": {"pure": 490}}, "mean_scattering_rates_of_phonons_at_300_K_per_ns": {"4 THz": {"by_their_mass_alone": 0.04, "in_the_pure_crystal": 4.1}, "6 THz": {"by_their_mass_alone": 0.23, "in_the_pure_crystal": 8.2}, "8 THz": {"by_their_mass_alone": 0.86, "in_the_pure_crystal": 13}, "12 THz": {"by_their_mass_alone": 8.3}, "24 THz": {"by_their_mass_alone": 41, "in_the_pure_crystal": 42}}}, "lowest_resonance": {"frequency_THz": 4.6}, "the_guest's_neighbours": [{"to": "4 C", "distance_Å": 1.89, "stretching_constant_eV_per_Å2": 18.1}], "C's_neighbours_in_the_pure_crystal": [{"to": "4 C", "distance_Å": 1.54, "stretching_constant_eV_per_Å2": 14.2}], "principal_stiffnesses_against_moving_that_atom_alone_eV_per_Å2": {"Na": [17.5, 17.5, 17.5], "C in the pure crystal": [45.1, 45.1, 45.1]}}}, "structure": {"host": {"cell_in_Å": {"r²SCAN": {"a": 3.561}, "HSE06": {"a": 3.543}, "PBEsol": {"a": 3.555}}, "sites_in_r²SCAN": [["C", "8a", 0.125, 0.125, 0.125]], "origin_choice": 2, "starting_structure": "a measured one from the Crystallography Open Database"}, "the_guest's_place_in_r²SCAN_as_fractions_of_the_cell": [0.125, 0.125, 0.125], "nearby_atoms_in_r²SCAN_in_Å_from_the_guest_with_x_along_a_and_y_in_the_plane_of_a_and_b": [["Na", 0.0, 0.0, 0.0], ["C", 1.1, -1.1, 1.1], ["C", 1.1, 1.1, -1.1], ["C", -1.1, 1.1, 1.1], ["C", -1.1, -1.1, -1.1], ["C", -0.02, 1.81, 1.81], ["C", -0.02, -1.81, -1.81], ["C", -1.81, -1.81, -0.02], ["C", -1.81, 0.02, 1.81], ["C", 1.81, 1.81, -0.02], ["C", 1.81, 0.02, -1.81], ["C", 0.02, 1.81, -1.81], ["C", -1.81, -0.02, -1.81], ["C", -1.81, 1.81, 0.02], ["C", 0.02, -1.81, 1.81], ["C", 1.81, -1.81, 0.02], ["C", 1.81, -0.02, 1.81]]}, "notes": {"on all the methods": ["These values are for this defect alone, spread at random, with no clusters or precipitates. The higher concentrations may be far more than the crystal can dissolve.", "Scattering by the defect's spin, or by its hopping between equivalent distortions, is left out.", "Spin–orbit coupling is left out.", "In r²SCAN, the added resistivity at 1e20 per cm³ changes by 0.65% without the finest mesh of wavevectors, by relaxation times.", "In the small supercell, one k-point leaves a force of up to 0.20 eV/Å in r²SCAN on the structure that was relaxed with several. So the defect feels its periodic images strongly there, and the other methods' differences from r²SCAN are less sure.", "The pure crystal's own force constants and scattering rates were calculated once beforehand, in 65 core-hours, which the runs below leave out."], "on r²SCAN": ["One distortion of the atoms around the defect is nearly unstable, with 2.9% of its stiffness in the pure crystal. Small errors in the force constants then matter much, so these values are rough.", "Left free, it lost some of the symmetry of r²SCAN's structure in the small supercell, but gained only 1 meV by that. The single k-point lacks that symmetry too and is the likely cause, so it was relaxed again with the symmetry held, and that is the structure used."], "on HSE06": ["One distortion of the atoms around the defect is nearly unstable, with 3.3% of its stiffness in the pure crystal. Small errors in the force constants then matter much, so these values are rough.", "Left free, it lost some of the symmetry of r²SCAN's structure in the small supercell, but gained only 1 meV by that. The single k-point lacks that symmetry too and is the likely cause, so it was relaxed again with the symmetry held, and that is the structure used."], "on PBEsol": ["Left free, it lost some of the symmetry of r²SCAN's structure in the small supercell, but gained only 9 meV by that. The single k-point lacks that symmetry too and is the likely cause, so it was relaxed again with the symmetry held, and that is the structure used."]}, "run_times": ["r²SCAN relaxation in VASP, 4 runs (64 to 216 atoms): 920 to 1,520 s each on 32 vCPUs (AMD EPYC).", "r²SCAN relaxation in VASP (64 atoms): 161 s on 16 vCPUs (AMD EPYC).", "r²SCAN force constants in VASP (64 atoms): 464 s on 16 vCPUs (Intel Xeon).", "the change in the force constants, and the supercell's stability, 8 runs: 1 to 3 s each on 4 vCPUs (AMD EPYC, Intel Xeon).", "r²SCAN force constants in VASP, 3 runs (216 atoms): 976 to 1,222 s each on 32 vCPUs (AMD EPYC, Intel Xeon).", "the change in the force constants, matched between the supercells, 3 runs: 2 s each on 4 vCPUs (Intel Xeon).", "the T-matrix, and the Boltzmann equation in phono3py, 3 runs: 309 to 511 s each on 16 vCPUs (Intel Xeon).", "the scattering's phase shifts, for any resonances, 3 runs: 114 to 149 s each on 16 vCPUs (AMD EPYC, Intel Xeon).", "HSE06 relaxation in VASP, 2 runs (64 atoms): 213 to 338 s each on 16 vCPUs (Intel Xeon).", "HSE06 single point, with the orbitals' phases, in VASP (64 atoms): 109 s on 16 vCPUs (Intel Xeon).", "HSE06 force constants in VASP (64 atoms): 808 s on 16 vCPUs (Intel Xeon).", "PBEsol relaxation in VASP, 2 runs (64 atoms): 75 to 110 s each on 16 vCPUs (Intel Xeon).", "PBEsol force constants in VASP (64 atoms): 203 s on 16 vCPUs (Intel Xeon)."]}